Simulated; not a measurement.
{"formula": "TiVO4", "space_group": "P2_1/c", "property": "relaxed structure and formation energy", "method": {"name": "r²SCAN+U (U = 1.4 eV on Ti and 1 eV on V)", "program": "dft", "known_error": "On oxides and halides with a U in our tests, it missed measured formation enthalpies by 0.03 eV per atom and volumes by 1% on average. Its competing phases and elements may have used any of our builds. Put on one zero, their energies agreed within 0.13 meV per atom in nine of ten, but about one magnetic run in fifty ended in another state."}, "notes": ["A learned potential took the relaxation's first steps, and DFT finished it. No distortion of lower symmetry was looked for, except any that an order of spins or orbitals brings, so the crystal may be unstable against one.", "The hull is built from a list of measured and predicted phases of these elements, in the same method. Most of those were relaxed by a learned potential and then loosely by DFT, which in a few left the potential's cell as it was.", "The energies of the metals with a U, and of O₂, F₂ and Cl₂, each have a shift that is fitted to measured formation enthalpies.", "A label such as O1 counts that element's sites, in the structure's order.", "The formation energy is relative to Ti's fitted energy, V's fitted energy and O₂'s fitted energy.", "Its gap is called direct or indirect in the zone of the magnetic cell, which is twice as large as the crystal's primitive cell and folds its bands.", "In our tests on six oxides and oxyhalides of Ti or V with one d electron, the gap in r²SCAN with a U was 0.1 to 0.7 eV too narrow in three, but about 0.8 too wide in the three whose measured gaps are only 0.1 to 0.2 eV.", "r²SCAN+U can choose the wrong magnetic order, or give one to a crystal that really has none.", "A U can give moments to a compound with one d electron that really has none, as it does the metal SrVO₃, and VO₂, whose ions really pair."], "caution": "Some of these results are doubtful; see the notes after them.", "structure": {"cell": {"a": 5.413, "b": 4.524, "c": 5.413, "beta": 113.52}, "sites": [["Ti", "2a", 0, 0, 0], ["V", "2d", 0.5, 0, 0.5], ["O", "4e", 0.1523, 0.1946, 0.3472], ["O", "4e", 0.3525, 0.705, 0.6488]], "relaxed_in": "r²SCAN+U (U = 1.4 eV on Ti and 1 eV on V)", "before_relaxation": {"source": "a calculated one from the Alexandria database", "space_group": "P2_1/c", "cell": {"a": 5.484, "b": 4.589, "c": 5.481, "beta": 113.84}, "sites": [["Ti", "2a", 0, 0, 0], ["V", "2d", 0.5, 0, 0.5], ["O", "4e", 0.151, 0.1958, 0.3447], ["O", "4e", 0.3501, 0.703, 0.6471]]}}, "values": {"formation_energy_eV_per_atom": -2.863, "energy_above_hull_meV_per_atom": 20, "band_gap_eV": 0.79, "gap_is_direct": false, "least_direct_gap_eV": 0.92, "density_g_per_cm3": 4.45, "volume_Å3_per_atom": 10.13, "magnetic_order": "antiferromagnetic", "kind_of_order_is_decided_in_this_method": true, "net_moment_μB_per_formula_unit": 0.0, "dimensions_of_bonding": 3, "is_polar": false, "nearest_neighbours_Å": {"V–O": 1.89, "Ti–O": 1.94}, "neighbours": {"Ti": "6 O (2 at 1.94, 2 at 1.95 and 2 at 1.98 Å) [TiO₆ octahedron, angles 81 to 99°]", "V": "6 O (2 at 1.89, 2 at 1.94 and 2 at 1.97 Å) [VO₆ octahedron, angles 81 to 99°]", "O1": "2 Ti at 1.94 and 1.95 Å and 1 V at 1.94 Å", "O2": "2 V at 1.89 and 1.97 Å and 1 Ti at 1.98 Å"}, "shortest_distances_of_other_pairs_Å": {"Ti–V": 2.97, "Ti–Ti": 3.53, "V–V": 3.53}, "lowest_mixture_of_other_formulas": [{"formula": "TiO2", "space_group": "I4_1/amd", "share_of_atoms": 0.5, "formation_energy_eV_per_atom": -3.301, "structure_is_from": "the Materials Project"}, {"formula": "VO2", "space_group": "P2_1/c", "share_of_atoms": 0.5, "formation_energy_eV_per_atom": -2.465, "structure_is_from": "our own calculations"}], "energy_above_that_mixture_meV_per_atom": 20}, "notes_on_the_results": {"notes": ["Through its 6 O, Ti shares edges with 2 V, and corners with 4 Ti (Ti–O–Ti 130°) and 4 V. Through its 6 O, V shares edges with 2 Ti, and corners with 4 Ti and 4 V (V–O–V 132°).", "Another structure of this formula, one from Alexandria in space group C2/m, lies 15 meV per atom below the crystal. That structure has a formation energy of −2.878 eV per atom and 11.7 Å³ per atom, and is listed with 12 atoms in its primitive cell. On its own mesh of k-points, that structure's gap is 1.2 eV in r²SCAN+U (a full calculation may find another magnetic order, and a gap that differs by about 1 eV).", "The TiO₂ in the mixture lies 8 meV per atom below its usual form, which is in space group P4_2/mnm (COD 9001681).", "Occupations of the d shells' natural orbitals, out of 1 for each spin, with U = 1.4 eV on Ti and 1 eV on V: Ti, 0.30, 0.29, 0.17, 0.16, 0.13 in both spins; V, majority 0.97, 0.36, 0.30, 0.23, 0.21 and minority 0.31, 0.29, 0.18, 0.16, 0.10.", "The electrons with a U may settle in several states, and this is the lowest that a search found in this cell."]}, "run_times": {"relaxation_and_ground_state": ["The learned potential PET-OMat, first guess at the structure, which DFT may not use (12 atoms): 9 s on 4 vCPUs (Intel Xeon).", "r²SCAN+U single point, 10 runs: from 9 s (12 atoms, 90 k-points, light settings) to 22 s (12 atoms, 72 k-points, spin-polarised) on 4 vCPUs (AMD EPYC), summing to 2.4 min.", "r²SCAN+U single point, 13 runs (spin-polarised): from 10 s (24 atoms, 48 k-points, light settings) to 27 s (48 atoms, 24 k-points, light settings) on 16 vCPUs (AMD EPYC), summing to 3.3 min.", "r²SCAN+U search for the lowest filling of the orbitals, 2 runs (spin-polarised, light settings): 20 s (24 atoms, 12 k-points) and 44 s (12 atoms, 24 k-points) on 4 vCPUs (AMD EPYC).", "r²SCAN+U relaxation (12 atoms, 160 k-points, spin-polarised, 6 steps): 16 s on 16 vCPUs (AMD EPYC).", "r²SCAN+U single point with band energies, 2 runs (24 atoms, 168 k-points, spin-polarised): 25 s (bands at 69 k-points) and 45 s (bands at 180 k-points) on 16 vCPUs (AMD EPYC).", "Together these used 90 vCPU-minutes."]}}